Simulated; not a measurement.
{"series": "the reactions of one bond (at Si2–Si7, one of the stack's own Si–Si bonds) in a stack of SiO₂ on relaxed Si₀.₂₅Ge₀.₇₅(001), by the reagent", "what_changes": "the reagent", "about": "These values are gathered from the members' own records, and the series may have further members that aren't given here. A pair of members is compared in the methods that have both. The methods disagree on it if two put it in opposite orders, each by more than any stated margin, and it's otherwise too close to tell if one is within that margin. Signs are counted likewise. A percentage is null where the mean size is within the margin. Agreement between methods doesn't show that they're right.", "quantities": [{"quantity": "the barrier from the start, in eV", "methods_and_checks": ["Plane-wave PAW DFT, with waves that fade out about a cutoff of 510 eV and end at 561, the one k-point (¼, ¼, ¼) and 0.01 eV of Gaussian smearing. A learned potential proposed each route, and r²SCAN and HSE06 each relaxed its ends and its elastic band, unless a member's note says otherwise. The other hybrids are single points on HSE06's path, and the other functionals on r²SCAN's. Each member has its own lowest route, so the partner atoms can differ, as well as what the series changes. A route has a start and an end. Each is this route's own local minimum, with the reactants or the products side by side, and their lowest form can lie well under it. Against 10 measured activation energies of H₂'s reaction with dangling bonds and of the H's loss, with zero-point terms, HSE06 was 0.35 eV off on average (16% of their size). That missed our marks, but beat predicting no change between like cases. The others' mean misses were: HISS 0.36 eV (17%), r²SCAN 0.39 eV (18%). At the Si and Ge of a channel, its barriers counted from H₂ in the gas were on average 0.33 eV too low (21%), and its energies to free an H atom 0.48 eV too high (18%). Some of the measured barriers count from H₂ dissolved in the oxide, which could move that first error by 0.1 eV (6%) either way. Those are all in Si, SiGe, SiC or SiO₂, and no other material's, passivant's or step's energy was checked. On SiO₂ on relaxed Si₀.₂₅Ge₀.₇₅(001): The alloy's order has two planes of pure Ge and two of half Ge in turn, which a trend with depth will follow."], "members": [{"member": "H that leaves", "note": "The step is Si–H–Si → Si–Si + H on a nearby anion, in a cell of charge +1. In r²SCAN another route's end, with the products placed otherwise, lies 0.09 eV under this one's, so the barrier from there is that much higher.", "HSE06": 1.85, "HISS": 2.12, "r²SCAN": 1.9}, {"member": "HF", "note": "The step is Si–Si + HF → Si–F + H–Si. In r²SCAN the program warned that an end may lie above its minimum, which would make the barrier from it too low.", "HISS": 1.98, "r²SCAN": 1.64, "r²SCAN+rVV10": 1.64, "RPBE": 1.62}, {"member": "H₂", "note": "The step is Si–Si + H₂ → Si–H + H–Si. "}, {"member": "H₂O", "note": "The step is Si–Si + H₂O → Si–OH + H–Si. In HSE06 and r²SCAN the step between the relaxed ends differs from its name, as Si7–H215 also forms. In r²SCAN another route's start, with the reactants placed otherwise, lies 0.31 eV under this one's, so the barrier from there is that much higher.", "HSE06": 1.89, "HISS": 2.09, "r²SCAN": 1.73, "r²SCAN+rVV10": 1.72, "RPBE": 1.67}, {"member": "NH₃", "note": "The step is Si–Si + NH₃ → Si–NH₂ + H–Si. In HSE06 and r²SCAN the program warned that an end may lie above its minimum, which would make the barrier from it too low. In HSE06 the path passes a well of at least 0.30 eV, so it is more than one step, and only one of its tops was climbed. In HSE06 the path dips at least 0.30 eV under its start on that side of the top, so the barrier from that dip is higher. In r²SCAN the path dips at least 0.19 eV under its start on that side of the top, so the barrier from that dip is higher.", "HSE06": 1.93, "HISS": 2.12, "r²SCAN": 1.85, "RPBE": 1.76}]}, {"quantity": "the reverse barrier, in eV", "methods_and_checks": ["Plane-wave PAW DFT, with waves that fade out about a cutoff of 510 eV and end at 561, the one k-point (¼, ¼, ¼) and 0.01 eV of Gaussian smearing. A learned potential proposed each route, and r²SCAN and HSE06 each relaxed its ends and its elastic band, unless a member's note says otherwise. The other hybrids are single points on HSE06's path, and the other functionals on r²SCAN's. Each member has its own lowest route, so the partner atoms can differ, as well as what the series changes. A route has a start and an end. Each is this route's own local minimum, with the reactants or the products side by side, and their lowest form can lie well under it. Against 10 measured activation energies of H₂'s reaction with dangling bonds and of the H's loss, with zero-point terms, HSE06 was 0.35 eV off on average (16% of their size). That missed our marks, but beat predicting no change between like cases. The others' mean misses were: HISS 0.36 eV (17%), r²SCAN 0.39 eV (18%). At the Si and Ge of a channel, its barriers counted from H₂ in the gas were on average 0.33 eV too low (21%), and its energies to free an H atom 0.48 eV too high (18%). Some of the measured barriers count from H₂ dissolved in the oxide, which could move that first error by 0.1 eV (6%) either way. Those are all in Si, SiGe, SiC or SiO₂, and no other material's, passivant's or step's energy was checked. On SiO₂ on relaxed Si₀.₂₅Ge₀.₇₅(001): The alloy's order has two planes of pure Ge and two of half Ge in turn, which a trend with depth will follow."], "members": [{"member": "H that leaves", "note": "The step is Si–H–Si → Si–Si + H on a nearby anion, in a cell of charge +1. In r²SCAN another route's end, with the products placed otherwise, lies 0.09 eV under this one's, so the barrier from there is that much higher.", "HSE06": 1.39, "HISS": 1.6, "r²SCAN": 1.29}, {"member": "HF", "note": "The step is Si–Si + HF → Si–F + H–Si. In r²SCAN the program warned that an end may lie above its minimum, which would make the barrier from it too low.", "HSE06": 1.78, "HISS": 1.99, "r²SCAN": 1.76, "r²SCAN+rVV10": 1.75, "RPBE": 1.52}, {"member": "H₂", "note": "The step is Si–Si + H₂ → Si–H + H–Si. ", "HSE06": 2.04, "HISS": 2.23, "r²SCAN": 1.96, "r²SCAN+rVV10": 1.95, "RPBE": 1.92}, {"member": "H₂O", "note": "The step is Si–Si + H₂O → Si–OH + H–Si. In HSE06 and r²SCAN the step between the relaxed ends differs from its name, as Si7–H215 also forms. In r²SCAN another route's start, with the reactants placed otherwise, lies 0.31 eV under this one's, so the barrier from there is that much higher.", "HSE06": 1.54, "HISS": 1.74, "r²SCAN": 1.54, "r²SCAN+rVV10": 1.53, "RPBE": 1.36}, {"member": "NH₃", "note": "The step is Si–Si + NH₃ → Si–NH₂ + H–Si. In HSE06 and r²SCAN the program warned that an end may lie above its minimum, which would make the barrier from it too low. In HSE06 the path passes a well of at least 0.30 eV, so it is more than one step, and only one of its tops was climbed. In HSE06 the path dips at least 0.30 eV under its start on that side of the top, so the barrier from that dip is higher. In r²SCAN the path dips at least 0.19 eV under its start on that side of the top, so the barrier from that dip is higher.", "HSE06": 2.13, "HISS": 2.38, "r²SCAN": 2.11, "r²SCAN+rVV10": 2.1, "RPBE": 1.99}], "agreement": {"margin": 0.05, "all methods": {"on_each_member's_sign": {"agree": 5, "disagree": 0}, "on_each_pair's_order": {"agree": 10, "disagree": 0}}, "HISS against HSE06": {"on_each_member's_sign": {"agree": 5, "disagree": 0}, "on_each_pair's_order": {"agree": 10, "disagree": 0}, "mean_difference": 0.212, "mean_absolute_difference_as_percent_of_the_mean_size": 11.9, "mean_absolute_difference_in_changes_between_members_as_percent_of_their_mean_size": 6.6}, "r²SCAN against HSE06": {"on_each_member's_sign": {"agree": 5, "disagree": 0}, "on_each_pair's_order": {"agree": 10, "disagree": 0}, "mean_difference": -0.044, "mean_absolute_difference_as_percent_of_the_mean_size": 2.5, "mean_absolute_difference_in_changes_between_members_as_percent_of_their_mean_size": 13.1}, "r²SCAN+rVV10 against HSE06": {"on_each_member's_sign": {"agree": 4, "disagree": 0}, "on_each_pair's_order": {"agree": 6, "disagree": 0}, "mean_difference": -0.04, "mean_absolute_difference_as_percent_of_the_mean_size": 2.1, "mean_absolute_difference_in_changes_between_members_as_percent_of_their_mean_size": 11.8}, "RPBE against HSE06": {"on_each_member's_sign": {"agree": 4, "disagree": 0}, "on_each_pair's_order": {"agree": 6, "disagree": 0}, "mean_difference": -0.175, "mean_absolute_difference_as_percent_of_the_mean_size": 9.3, "mean_absolute_difference_in_changes_between_members_as_percent_of_their_mean_size": 22.7}}}, {"quantity": "the reaction energy, in eV", "methods_and_checks": ["Plane-wave PAW DFT, with waves that fade out about a cutoff of 510 eV and end at 561, the one k-point (¼, ¼, ¼) and 0.01 eV of Gaussian smearing. A learned potential proposed each route, and r²SCAN and HSE06 each relaxed its ends and its elastic band, unless a member's note says otherwise. The other hybrids are single points on HSE06's path, and the other functionals on r²SCAN's. Each member has its own lowest route, so the partner atoms can differ, as well as what the series changes. A route has a start and an end. Each is this route's own local minimum, with the reactants or the products side by side, and their lowest form can lie well under it. Against 10 measured activation energies of H₂'s reaction with dangling bonds and of the H's loss, with zero-point terms, HSE06 was 0.35 eV off on average (16% of their size). That missed our marks, but beat predicting no change between like cases. The others' mean misses were: HISS 0.36 eV (17%), r²SCAN 0.39 eV (18%). At the Si and Ge of a channel, its barriers counted from H₂ in the gas were on average 0.33 eV too low (21%), and its energies to free an H atom 0.48 eV too high (18%). Some of the measured barriers count from H₂ dissolved in the oxide, which could move that first error by 0.1 eV (6%) either way. Those are all in Si, SiGe, SiC or SiO₂, and no other material's, passivant's or step's energy was checked. On SiO₂ on relaxed Si₀.₂₅Ge₀.₇₅(001): The alloy's order has two planes of pure Ge and two of half Ge in turn, which a trend with depth will follow."], "members": [{"member": "H that leaves", "note": "The step is Si–H–Si → Si–Si + H on a nearby anion, in a cell of charge +1. In r²SCAN another route's end, with the products placed otherwise, lies 0.09 eV under this one's, so the barrier from there is that much higher.", "HSE06": 0.47, "HISS": 0.52, "r²SCAN": 0.61}, {"member": "HF", "note": "The step is Si–Si + HF → Si–F + H–Si. In r²SCAN the program warned that an end may lie above its minimum, which would make the barrier from it too low.", "HSE06": 0.05, "HISS": -0.01, "r²SCAN": -0.12, "r²SCAN+rVV10": -0.12, "RPBE": 0.1}, {"member": "H₂", "note": "The step is Si–Si + H₂ → Si–H + H–Si. ", "HSE06": -0.34, "HISS": -0.39, "r²SCAN": -0.39, "r²SCAN+rVV10": -0.39, "RPBE": -0.35}, {"member": "H₂O", "note": "The step is Si–Si + H₂O → Si–OH + H–Si. In HSE06 and r²SCAN the step between the relaxed ends differs from its name, as Si7–H215 also forms. In r²SCAN another route's start, with the reactants placed otherwise, lies 0.31 eV under this one's, so the barrier from there is that much higher.", "HSE06": 0.35, "HISS": 0.35, "r²SCAN": 0.19, "r²SCAN+rVV10": 0.19, "RPBE": 0.31}, {"member": "NH₃", "note": "The step is Si–Si + NH₃ → Si–NH₂ + H–Si. In HSE06 and r²SCAN the program warned that an end may lie above its minimum, which would make the barrier from it too low. In HSE06 the path passes a well of at least 0.30 eV, so it is more than one step, and only one of its tops was climbed. In HSE06 the path dips at least 0.30 eV under its start on that side of the top, so the barrier from that dip is higher. In r²SCAN the path dips at least 0.19 eV under its start on that side of the top, so the barrier from that dip is higher.", "HSE06": -0.2, "HISS": -0.26, "r²SCAN": -0.26, "r²SCAN+rVV10": -0.26, "RPBE": -0.23}], "agreement": {"margin": 0.05, "all methods": {"on_each_member's_sign": {"agree": 4, "disagree": 1}, "on_each_pair's_order": {"agree": 10, "disagree": 0}}, "HISS against HSE06": {"on_each_member's_sign": {"agree": 4, "disagree": 0, "too_close_to_tell": 1}, "on_each_pair's_order": {"agree": 10, "disagree": 0}, "mean_difference": -0.024, "mean_absolute_difference_as_percent_of_the_mean_size": 15.6, "mean_absolute_difference_in_changes_between_members_as_percent_of_their_mean_size": 12.9}, "r²SCAN against HSE06": {"on_each_member's_sign": {"agree": 4, "disagree": 0, "too_close_to_tell": 1}, "on_each_pair's_order": {"agree": 10, "disagree": 0}, "mean_difference": -0.06, "mean_absolute_difference_as_percent_of_the_mean_size": 41.1, "mean_absolute_difference_in_changes_between_members_as_percent_of_their_mean_size": 33.6}, "r²SCAN+rVV10 against HSE06": {"on_each_member's_sign": {"agree": 3, "disagree": 0, "too_close_to_tell": 1}, "on_each_pair's_order": {"agree": 6, "disagree": 0}, "mean_difference": -0.11, "mean_absolute_difference_as_percent_of_the_mean_size": 46.8, "mean_absolute_difference_in_changes_between_members_as_percent_of_their_mean_size": 19.8}, "RPBE against HSE06": {"on_each_member's_sign": {"agree": 3, "disagree": 0, "too_close_to_tell": 1}, "on_each_pair's_order": {"agree": 6, "disagree": 0}, "mean_difference": -0.0075, "mean_absolute_difference_as_percent_of_the_mean_size": 13.8, "mean_absolute_difference_in_changes_between_members_as_percent_of_their_mean_size": 12.5}}}, {"quantity": "the top's height over the separated reactants, with the site neutral, any molecule in the gas and any carrier at the band edge of Si₀.₂₅Ge₀.₇₅, in eV", "methods_and_checks": ["Plane-wave PAW DFT, with waves that fade out about a cutoff of 510 eV and end at 561, the one k-point (¼, ¼, ¼) and 0.01 eV of Gaussian smearing. A learned potential proposed each route, and r²SCAN and HSE06 each relaxed its ends and its elastic band, unless a member's note says otherwise. The other hybrids are single points on HSE06's path, and the other functionals on r²SCAN's. Each member has its own lowest route, so the partner atoms can differ, as well as what the series changes. A route has a start and an end. Each is this route's own local minimum, with the reactants or the products side by side, and their lowest form can lie well under it. Against 10 measured activation energies of H₂'s reaction with dangling bonds and of the H's loss, with zero-point terms, HSE06 was 0.35 eV off on average (16% of their size). That missed our marks, but beat predicting no change between like cases. The others' mean misses were: HISS 0.36 eV (17%), r²SCAN 0.39 eV (18%). At the Si and Ge of a channel, its barriers counted from H₂ in the gas were on average 0.33 eV too low (21%), and its energies to free an H atom 0.48 eV too high (18%). Some of the measured barriers count from H₂ dissolved in the oxide, which could move that first error by 0.1 eV (6%) either way. Those are all in Si, SiGe, SiC or SiO₂, and no other material's, passivant's or step's energy was checked. On SiO₂ on relaxed Si₀.₂₅Ge₀.₇₅(001): The alloy's order has two planes of pure Ge and two of half Ge in turn, which a trend with depth will follow."], "members": [{"member": "HF", "note": "The step is Si–Si + HF → Si–F + H–Si. In r²SCAN the program warned that an end may lie above its minimum, which would make the barrier from it too low.", "HSE06": 1.86, "HISS": 1.95, "r²SCAN": 1.5, "r²SCAN+rVV10": 1.34, "RPBE": 1.96}, {"member": "H₂", "note": "The step is Si–Si + H₂ → Si–H + H–Si. "}, {"member": "H₂O", "note": "The step is Si–Si + H₂O → Si–OH + H–Si. In HSE06 and r²SCAN the step between the relaxed ends differs from its name, as Si7–H215 also forms. In r²SCAN another route's start, with the reactants placed otherwise, lies 0.31 eV under this one's, so the barrier from there is that much higher.", "HSE06": 2.12, "HISS": 2.23, "r²SCAN": 1.75, "r²SCAN+rVV10": 1.54, "RPBE": 2.38}, {"member": "NH₃", "note": "The step is Si–Si + NH₃ → Si–NH₂ + H–Si. In HSE06 and r²SCAN the program warned that an end may lie above its minimum, which would make the barrier from it too low. In HSE06 the path passes a well of at least 0.30 eV, so it is more than one step, and only one of its tops was climbed. In HSE06 the path dips at least 0.30 eV under its start on that side of the top, so the barrier from that dip is higher. In r²SCAN the path dips at least 0.19 eV under its start on that side of the top, so the barrier from that dip is higher.", "HSE06": 2.7, "HISS": 2.78, "r²SCAN": 2.34, "r²SCAN+rVV10": 2.08, "RPBE": 3.11}]}]}